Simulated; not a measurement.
{"formula": "Rb3Y2ScTe6", "space_group": "C2/m", "property": "spin–orbit splittings at the band edges", "method": {"name": "r²SCAN with spin–orbit coupling", "program": "dft", "known_error": "In our tests on 11 semiconductors with no atom heavier than tellurium, r²SCAN's split-off energies were typically 5% under the measured ones (in Carrier and Wei, arXiv:cond-mat/0403409), while its gaps are usually too narrow, and its spin splittings have had only one test against measurement (Sakano et al., arXiv:1205.3005)."}, "notes": ["The bands, and so the gap, were made self-consistent with spin–orbit coupling, with no atom moved.", "The crystal has an inversion, which with time reversal keeps every level twofold, so no band's spins are split.", "Coordinates of k are in the reciprocal axes of the conventional cell.", "The remaining notes are on the crystal's structure and ground state.", "The gap in r²SCAN+rVV10 is typically 20 to 30% too narrow, by our tests.", "With spin–orbit coupling a gap in r²SCAN+rVV10 is usually too narrow, so it needn't be nearer the real one than the gap without."], "caution": "Some of these results are doubtful; see the notes after them.", "structure": {"cell": {"a": 7.671, "b": 13.286, "c": 8.799, "beta": 106.91}, "sites": [["Rb", "2a", 0, 0, 0], ["Rb", "4g", 0, 0.3294, 0], ["Y", "4h", 0, 0.1662, 0.5], ["Sc", "2d", 0, 0.5, 0.5], ["Te", "4i", 0.2446, 0, 0.6996], ["Te", "8j", 0.2269, 0.3389, 0.6978]], "relaxed_in": "r²SCAN+rVV10", "starting_structure": "a calculated one from the Alexandria database"}, "values": {"r²SCAN_gap_without_the_coupling_eV": 1.46, "r²SCAN_gap_with_the_coupling_eV": 1.18, "valence_top_at": "Γ", "conduction_bottom_at": "zone-boundary point k = (0, 1, 0)", "valence_spin_splitting_meV": 0, "valence_spin_splitting_coefficient_α_eV_Å": 0, "conduction_spin_splitting_meV": 0, "conduction_spin_splitting_coefficient_α_eV_Å": 0}, "ground_state": {"method": "r²SCAN+rVV10", "program": "dft", "energy_above_hull_meV_per_atom": 5, "magnetic_order": "none"}, "notes_on_the_results": {"notes": ["Without the coupling, the valence edge at Γ has three levels within 445 meV. With it, the second pair of levels there lies 264 meV lower than the first, and the third 1.08 eV lower. The closest fit to one threefold level has a split-off energy of 867 meV. That doesn't count as a value, since levels so far apart may be unrelated, and fit by chance.", "Without the coupling, the conduction edge isn't a threefold level that lies clear of the other bands, so it gets no split-off energy."]}, "run_times": {"this_property": ["r²SCAN single point, 2 runs (12 atoms): 11 s (3×3×3 k-mesh) and 30 s (100 k-points) on 4 vCPUs (Intel Xeon).", "r²SCAN single point with band energies (12 atoms, 3×3×3 k-mesh, bands at 73 k-points): 11 s on 16 vCPUs (Intel Xeon).", "r²SCAN single point with band energies, 2 runs (12 atoms, 3×3×3 k-mesh): 13 s (bands at 8 k-points) and 25 s (bands at 33 k-points) on 4 vCPUs (Intel Xeon).", "r²SCAN+SOC single point with band energies (12 atoms, 3×3×3 k-mesh, with a search for the band edges over many further k-points): 20 s on 16 vCPUs (Intel Xeon).", "Together these used 14 vCPU-minutes."]}}